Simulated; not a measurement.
{"formula": "CaCr2O4", "space_group": "Pnma", "property": "surface energy and band edges", "of": {"face": "(1 0 0)", "termination": "Ca, with O at 0.35 Å beneath it as cut"}, "method": {"name": "r²SCAN+U (U = 1 eV on Cr) on a slab, with HSE06 for the band edges that are marked so", "program": "dft", "known_error": "Magnets with a gap are untested, and on ten faces of other crystals ionisation energies were on average 0.8 eV too low in r²SCAN and 0.4 eV off in HSE06, and up to 1.7 and 1.1 too low. No slab in those tests had a U."}, "notes": ["The slab was started in the crystal's magnetic order, and no other was tried at the face.", "The band edges are the crystal's own, and leave out the face's states in the gap.", "The moments are sizes, for each element's outermost atoms, however deep those lie. Each is within a sphere whose radius is about 0.4 of its atom's shortest bond, so a change in that bond at the face changes the value by that alone.", "The cut parts a slightly buckled plane of atoms, and a face that ends in the whole plane can have very different values.", "The cut breaks 19.0 Ca–O (2.37 to 2.50 Å) and 6.3 Cr–O (2.05 Å) bonds per nm², for the two new faces together.", "With a U, the d or f electrons at a face may have several states, and no other was sought.", "The slab is bare and stoichiometric. A learned potential (PET-OMat) chose its cut and starting positions, from which r²SCAN+U relaxed it, with its middle held. A reconstruction may have been missed.", "The remaining notes are on the crystal's structure and ground state.", "In our tests on oxides, the gap in r²SCAN with a U missed measured ones by 0.5 eV on average, and was about as often too wide as too narrow.", "r²SCAN+U can choose the wrong magnetic order, or give one to a crystal that really has none."], "structure": {"cell": {"a": 9.091, "b": 2.967, "c": 10.64}, "sites": [["Ca", "4c", 0.2404, 0.25, 0.1594], ["Cr", "4c", 0.0596, 0.25, 0.3871], ["Cr", "4c", 0.0836, 0.25, 0.8991], ["O", "4c", 0.0827, 0.25, 0.573], ["O", "4c", 0.2977, 0.25, 0.839], ["O", "4c", 0.3833, 0.25, 0.525], ["O", "4c", 0.4726, 0.25, 0.2852]], "relaxed_in": "r²SCAN+U (U = 1 eV on Cr)", "starting_structure": "a measured one from the Crystallography Open Database", "slab": {"atoms": 168, "thickness_A": 27.3, "surface_cell": {"a": 5.93, "b": 10.64, "gamma": 90.0}}}, "values": {"surface_energy_J_per_m2": 1.75, "ionisation_energy_eV": 3.83, "electron_affinity_eV": 0.65, "ionisation_energy_hse06_eV": 4.67, "electron_affinity_hse06_eV": 0.0, "gap_at_face_eV": 1.43, "filled_surface_states_above_valence_top_eV": 0.71, "empty_surface_states_below_conduction_bottom_eV": 1.04, "tensile_surface_stress_averaged_over_directions_N_per_m": -1.0, "outer_atoms_move_out_from_slab_middle_A": {"Ca": -0.25}, "moment_within_spheres_of_topmost_atoms_μB": {"Cr": 2.33}, "their_moment_within_spheres_in_the_crystal_μB": {"Cr": 2.41}}, "ground_state": {"method": "r²SCAN+U", "program": "dft", "energy_above_hull_meV_per_atom": 0, "magnetic_order": "antiferromagnetic"}, "run_times": {"this_property": ["The learned potential PET-OMat, first guess at the structure, which DFT may not use (56 atoms): 10 s on 4 vCPUs (Intel Xeon).", "The learned potential PET-OMat, screening and relaxations of candidate slabs, 5 runs: from 12 s (at most 96 atoms) to 7.9 min (at most 200 atoms, 5 faces) on 16 vCPUs, summing to 14 min.", "r²SCAN+U relaxation in a fixed cell, 6 runs (6 k-points, spin-polarised, cell with vacuum): from 39 s (56 atoms, 5 steps) to 5.7 min (168 atoms, 5 steps) on 16 vCPUs (AMD EPYC), summing to 18 min.", "r²SCAN+U single point, 12 runs (spin-polarised): from 16 s (56 atoms, 24 k-points) to 5.0 min (168 atoms, 8 k-points, cell with vacuum) on 16 vCPUs (AMD EPYC), summing to 21 min.", "r²SCAN+U single point with band energies, 5 runs (spin-polarised): from 15 s (56 atoms, 8 k-points, bands at 1 k-point) to 12 min (168 atoms, 8 k-points, bands at 18 k-points, cell with vacuum) on 16 vCPUs (AMD EPYC), summing to 29 min.", "HSE06 single point with band energies (56 atoms, 8 k-points, bands at 3 k-points, spin-polarised): 59 s on 32 vCPUs (AMD EPYC).", "HSE06 single point, 3 runs (spin-polarised, cell with vacuum): from 3.9 min (56 atoms, 6 k-points) to 16 min (112 atoms, 6 k-points) on 16 vCPUs (AMD EPYC), summing to 29 min.", "Together these used 30 vCPU-hours.", "These runs were for 3 cuts of its faces together."]}}